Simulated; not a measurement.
{"formula": "LaZn3As3", "space_group": "Pnma", "property": "point defect", "of": {"defect": "Al on Zn's site", "site": ["Zn", "4c", 0.0511, 0.25, 0.7655]}, "method": {"name": "r²SCAN supercell at one k-point, searched from several starting structures in PBEsol, corrected for its size, and set against HSE06's band edges", "program": "VASP 6.6.1, with our DFT code for the band edges and the permittivity, and pydefect 0.10.1 for the correction"}, "notes": ["Charges from +1 to −1 were calculated, in a supercell of 84 atoms whose images lie 11.6 Å apart. There, at one mean-value k-point, away from Γ, VASP relaxed twelve defect structures with PBEsol, and then, with r²SCAN, the best at each charge that the defect held. A relaxation stops, often at its first step in the second functional, once it is predicted to gain under 4 meV more in the first or 8 meV in the second, and that gain is counted. One that runs out of steps may have up to 50 meV left. The size correction (after Kumagai and Oba) uses a static permittivity of 23 to 32 by axis, from our DFT code's perturbation theory with r²SCAN. That functional gives this crystal a direct gap of only 0.50 eV, so the permittivity is a rough one, from a coarse k-mesh that avoids the points of high symmetry. Of three sites it is on the one that is lowest at a charge of +1, by 0.11 and 0.25 eV in PBEsol. Its other charges were started only there, and on another site its levels may differ.", "Only the nearest neighbours are listed, so longer bonds may be left out."], "caution": "Some of these results are doubtful; see the notes after them.", "values": {"host_band_gap_eV": 0.44, "stable_charges": [1, 0], "further_charges_may_be_stable": true, "transition_levels": [{"charges": "+1/0", "above_valence_band_eV": 0.44, "below_conduction_band_eV": 0.01, "kind": "shallow donor"}], "formation_energy_with_fermi_level_at_valence_band_top_eV": {"+1": 0.0, "0": 0.44}, "formation_energy_with_fermi_level_in_mid_gap_eV": 0.22, "growth_for_these_energies": {"favours_the_defect": "most", "chemical_potentials_from_elements_at_0_K_eV": {"Al": -0.62, "Zn": -0.03}, "in_equilibrium_with": ["solid LaAs from the Materials Project", "solid AlAs from the Materials Project", "solid LaZn₁₃ from the Materials Project"]}}, "structure": {"cell": {"a": 12.613, "b": 4.1, "c": 11.563}, "sites": [["La", "4c", 0.1622, 0.25, 0.0602], ["Zn", "4c", 0.0511, 0.25, 0.7655], ["Zn", "4c", 0.2211, 0.25, 0.3485], ["Zn", "4c", 0.4339, 0.25, 0.9643], ["As", "4c", 0.138, 0.25, 0.5664], ["As", "4c", 0.3543, 0.25, 0.7634], ["As", "4c", 0.4139, 0.25, 0.382]], "relaxed_in": "r²SCAN", "starting_structure": "a measured one from the Crystallography Open Database"}, "ground_state": {"method": "r²SCAN", "program": "our DFT code", "energy_above_hull_meV_per_atom": 0, "magnetic_order": "none"}, "notes_on_the_results": {"notes": ["Aligned by the mean electrostatic potential, HSE06's valence-band top lies 0.08 eV below r²SCAN's, and its conduction-band bottom 0.02 eV above r²SCAN's, whose gap is 0.35 eV with the supercell's settings. Unless it is said below, a deep level stays put while those edges move, so its depth changes by that edge's shift.", "The level (+1/0) is shallow: no deeper state of its electron was found by a search that began in PBEsol, and a hydrogen-like model with a calculated band mass of 0.35 free-electron masses binds it by under 0.01 eV.", "At a charge of +1, it has 4 As at 2.47 Å and 1 Zn at 3.09 Å, where Zn had 4 As at 2.49 to 2.55 Å and 1 Zn at 3.04 Å.", "Much of the conduction-band bottom lies on La, whose 4f levels r²SCAN misplaces, so the defect's levels are less sure than usual. At a charge of −1 the extra electrons spread widely from each of the search's usual starting structures that settled in PBEsol, whose conduction band lies too low. So four distorted starting structures were relaxed again at a k-point where that band lies 0.39 eV higher. None gave a settled structure with those electrons localised in the gap. A DX centre isn't ruled out.", "Another form of this crystal is 3 meV per atom lower, so this one may be unstable to a distortion that this supercell can't hold.", "The remaining notes are on the crystal's structure and ground state.", "In r²SCAN, a gap as narrow as this crystal's is often half the real one, or less."], "on_the_method": {"known_error": "Twenty donors' levels were 0.15 eV from measured ones on average, but the seven deeper than 0.1 eV were 0.4 off and the worst 1.4; formation energies were 0.5 eV off for Schottky and Frenkel pairs, nearly all in halides, and a like calculation of neutral oxygen vacancies was 0.8 eV off."}}, "run_times": {"this_property": ["Our DFT code, r²SCAN single point (28 atoms, 20 k-points): 16 s on 4 vCPUs (Intel Xeon 6975P-C).", "Our DFT code, HSE06 single point with band energies (28 atoms, 24 k-points, bands at 1 k-point): 7.1 min on 32 vCPUs (Intel Xeon).", "Our DFT code, r²SCAN single point with band energies (28 atoms, 32 k-points, bands at 4 k-points): 42 s on 4 vCPUs (Intel Xeon).", "Our DFT code, r²SCAN DFPT permittivity and Born charges with their ground state (28 atoms, 12 k-points): 12 min on 16 vCPUs (Intel Xeon).", "Our DFT code, r²SCAN DFPT Γ-point phonons with their ground state (28 atoms, 12 k-points): 39 min on 16 vCPUs (Intel Xeon).", "pydefect, finite-size charge corrections, 11 runs: 2 to 3 s each on 4 vCPUs, summing to 27 s.", "Its runs, timed or not, include those on the perfect crystal, and any on an element, but not those behind its hull of competing phases."]}}